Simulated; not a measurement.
{"formula": "Hg7InS6Cl5", "space_group": "P-1", "property": "relaxed structure and ground state", "method": {"name": "PBEsol", "program": "dft", "in_general": "The crystal is relaxed with density functional theory in a plane-wave PAW code, using PBEsol, a GGA functional, with spin. DFT starts from a learned potential's guess (PET-MAD or PET-OMat) where that lies near the starting structure, and from the starting structure too where the guess goes far. A few collinear magnetic orders are tried wherever a moment survives, and the relaxation keeps the starting symmetry unless such an order lowers it. All this is at 0 K, for perfectly ordered crystals, without zero-point energy, spin–orbit coupling, a Hubbard U or long-range dispersion forces."}, "values": {"volume_Å3_per_atom": 25.24, "density_g_per_cm3": 6.54, "formation_energy_eV_per_atom": -0.493, "band_gap_eV": 1.56, "least_direct_gap_eV": 1.56, "magnetic_order": "none"}, "structure": {"cell": {"a": 7.382, "b": 10.523, "c": 13.733, "alpha": 109.34, "beta": 105.23, "gamma": 93.26}, "sites": [["Hg", "1a", 0, 0, 0], ["Hg", "1h", 0.5, 0.5, 0.5], ["Hg", "2i", 0.0191, 0.3923, 0.6575], ["Hg", "2i", 0.2176, 0.3673, 0.9396], ["Hg", "2i", 0.2742, 0.1139, 0.5637], ["Hg", "2i", 0.3079, 0.7086, 0.9408], ["Hg", "2i", 0.3759, 0.959, 0.2274], ["Hg", "2i", 0.3729, 0.4568, 0.2263], ["In", "2i", 0.113, 0.8586, 0.6773], ["S", "2i", 0.0443, 0.4992, 0.8495], ["S", "2i", 0.1373, 0.2847, 0.5081], ["S", "2i", 0.1293, 0.8342, 0.0658], ["S", "2i", 0.3592, 0.6196, 0.3905], ["S", "2i", 0.3683, 0.2701, 0.0686], ["S", "2i", 0.3904, 0.9267, 0.6037], ["Cl", "2i", 0.0276, 0.9254, 0.3279], ["Cl", "2i", 0.1432, 0.2035, 0.2472], ["Cl", "2i", 0.2491, 0.6389, 0.6649], ["Cl", "2i", 0.3228, 0.9672, 0.868], ["Cl", "2i", 0.4917, 0.3207, 0.8314]], "relaxed_in": "PBEsol", "starting_structure": "a measured one from the Crystallography Open Database", "before_relaxation": {"space_group": "P-1", "cell": {"a": 7.374, "b": 10.452, "c": 13.752, "alpha": 109.41, "beta": 105.26, "gamma": 93.75}, "sites": [["Hg", "1a", 0, 0, 0], ["Hg", "1h", 0.5, 0.5, 0.5], ["Hg", "2i", 0.0148, 0.3855, 0.6596], ["Hg", "2i", 0.2109, 0.3607, 0.9411], ["Hg", "2i", 0.2867, 0.1203, 0.5649], ["Hg", "2i", 0.3077, 0.7033, 0.9374], ["Hg", "2i", 0.3717, 0.9579, 0.2282], ["Hg", "2i", 0.3756, 0.4559, 0.2281], ["In", "2i", 0.1152, 0.8596, 0.675], ["S", "2i", 0.0421, 0.4943, 0.851], ["S", "2i", 0.1317, 0.2855, 0.5098], ["S", "2i", 0.1322, 0.8337, 0.0635], ["S", "2i", 0.3645, 0.6214, 0.3912], ["S", "2i", 0.3704, 0.2683, 0.071], ["S", "2i", 0.3945, 0.9292, 0.6024], ["Cl", "2i", 0.0248, 0.9227, 0.3256], ["Cl", "2i", 0.1414, 0.2077, 0.2518], ["Cl", "2i", 0.2512, 0.6418, 0.6649], ["Cl", "2i", 0.3202, 0.9719, 0.8652], ["Cl", "2i", 0.4873, 0.3219, 0.8307]]}}, "measured": ["Measured at an unlisted temperature: a = 7.374 Å, b = 10.452 Å, c = 13.752 Å, α = 109.41°, β = 105.26° and γ = 93.75° (Liu et al., Inorganic Chemistry, 2012; COD 4328966). The relaxed volume is 0.9% larger. In the measured cell, the relaxed fractional coordinates put every atom within 0.11 Å of its measured place."], "notes_on_the_results": {"notes": ["Relaxed Hg₇InS₆Cl₅: space group P-1, 38 atoms in the primitive cell, 25.24 Å³ per atom, 6.54 g/cm³", "Neighbours: Hg1 and Hg5 have 2 S at 2.35 to 2.36 Å (174 to 180° apart) and 2 Cl at 3.07 to 3.20 Å [HgS₂Cl₂, with angles of 82 to 180°; more Cl from 3.32 Å]. Hg2 has 2 S at 2.35 Å (180° apart) [2 more S at 3.46 Å]. Hg3 has 3 S (1 at 2.40, 1 at 2.45 and 1 at 2.68 Å) and 1 Cl at 2.98 Å [HgS₃Cl, with angles of 82 to 155°; 1 more Cl at 3.42 Å]. Hg4 has 3 S (1 at 2.37, 1 at 2.39 and 1 at 3.20 Å, the nearest two 165° apart) and 1 Cl at 2.78 Å [HgS₃Cl, with angles of 78 to 165°; 1 more S at 3.83 Å]. Hg6 has 3 S (1 at 2.43, 1 at 2.51 and 1 at 2.57 Å) and 2 Cl at 3.20 and 3.21 Å [1 more Cl at 3.51 Å]. Hg7 has 2 S at 2.37 Å (175° apart) and 3 Cl (1 at 3.05, 1 at 3.07 and 1 at 3.15 Å) [1 more Cl at 3.27 Å]. Hg8 has 3 S (1 at 2.37, 1 at 2.38 and 1 at 3.10 Å, the nearest two 172° apart) and 3 Cl (1 at 2.91, 1 at 3.19 and 1 at 3.21 Å). In has 4 Cl at 2.50 to 2.57 Å and 2 S at 2.62 and 2.67 Å [InCl₄S₂ octahedron, angles 83 to 99°]. S1 and S3 have 4 Hg (3 at 2.36 to 2.57 and 1 at 3.10 to 3.20 Å). S2 and S6 have 2 Hg at 2.35 to 2.40 Å and 1 In at 2.62 to 2.67 Å. S4 has 3 Hg (1 at 2.35, 1 at 2.37 and 1 at 2.68 Å, the nearest two 95° apart). S5 has 3 Hg (1 at 2.38, 1 at 2.39 and 1 at 2.43 Å). Cl1, Cl3 and Cl4 have 1 In at 2.50 to 2.57 Å and 2 Hg at 2.98 to 3.20 Å. Cl2 has 1 In at 2.53 Å and 3 Hg (1 at 3.15, 1 at 3.20 and 1 at 3.21 Å). Cl5 has 4 Hg at 2.78 to 3.21 Å. The shortest Hg–Hg distance is 3.49 Å and Hg–In 3.80 Å.", "Formation energy: −0.493 eV per atom, from solid Hg (space group R-3m), tetragonal In (space group I4/mmm), orthorhombic S₈ (space group Fddd) and Cl₂ molecules.", "Magnetism: no moments survive from a start with parallel spins.", "Band gap (PBEsol): 1.56 eV, direct, at Γ."]}, "run_times": {"this_calculation": ["The learned potential PET-MAD, first guess at the structure, which DFT may not use (38 atoms): 15 s on 4 vCPUs (AMD EPYC).", "PBEsol single point, 2 runs (38 atoms): 22 s (54 k-points) and 46 s (12 k-points, spin-polarised) on 16 vCPUs (AMD EPYC).", "PBEsol relaxation (38 atoms, 12 k-points, 10 steps): 43 s on 16 vCPUs (AMD EPYC).", "PBEsol single point with band energies, 2 runs (38 atoms, 12 k-points): 33 s (bands at 16 k-points) and 96 s (bands at 73 k-points) on 16 vCPUs (Intel Xeon).", "Together these used 65 vCPU-minutes."]}}